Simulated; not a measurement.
{"formula": "CoPdO4", "space_group": "P2_1/c", "property": "plasma frequency and Fermi velocity", "method": {"name": "r²SCAN+U (U = 2.3 eV on Co)", "program": "The DFT code and BoltzTraP2 26.3.1", "known_error": "In our tests on 28 metals, its plasma frequencies missed the measured ones by 13% in the median and were mostly too high, most of all in the magnets Fe and FeSn, at 1.7 and 2.6 times the measured."}, "notes": ["BoltzTraP2 interpolated the bands from 514 irreducible k-points. The sums over the Fermi surface are at 300 K, without spin–orbit coupling. The plasma frequency is Drude's, unscreened. All electrons are taken to have one mean free path λ, which isn't calculated. Correlations that make electrons heavier are left out.", "These figures depend on the U, and this method can leave a real Mott insulator metallic.", "These are the figures of the magnetic order that is given, and can change much with that order.", "The remaining notes are on the crystal's structure and ground state.", "r²SCAN+U can choose the wrong magnetic order, or give one to a crystal that really has none."], "caution": "The crystal's structure or ground state is in some doubt; see the notes after the results.", "values": {"plasma_frequency_eV": 1.93, "rms_fermi_velocity_1e5_m_per_s": 1.68, "resistivity_times_mean_free_path_1e-16_ohm_m2": 23.4, "lowest_plasma_frequency_eV": 1.6, "highest_plasma_frequency_eV": 2.27, "resistivity_times_mean_free_path_along_best_axis_1e-16_ohm_m2": 18.5, "resistivity_times_mean_free_path_along_worst_axis_1e-16_ohm_m2": 31.2, "spin_polarisation_of_current_percent": -100}, "structure": {"cell": {"a": 5.177, "b": 4.516, "c": 5.174, "beta": 110.26}, "sites": [["Co", "2a", 0, 0, 0], ["Pd", "2d", 0.5, 0, 0.5], ["O", "4e", 0.1219, 0.1669, 0.3561], ["O", "4e", 0.3578, 0.6446, 0.6201]], "relaxed_in": "r²SCAN+U (U = 2.3 eV on Co)", "starting_structure": "a calculated one from the Alexandria database"}, "ground_state": {"method": "r²SCAN+U", "program": "dft", "energy_above_hull_meV_per_atom": 99, "magnetic_order": "ferromagnetic"}, "notes_on_the_results": {"notes": ["The plasma frequency is 2.27 eV at 11° from [10−1], 1.87 at 11° from [101] and 1.60 along b, with a root mean square of 1.93.", "The resistivity times λ is 18.5 × 10⁻¹⁶ Ω m² at 17° from c, 23.8 at 17° from the normal to the bc plane and 31.2 along b, with a harmonic mean of 23.4.", "The mean plasma frequency is 0.00 eV for the majority spin and 1.93 eV for the minority spin, which add in squares. In these sums the two spins have 0.00 and 0.48 states per eV and atom. With one relaxation time, the current's spin polarisation is 100%, in favour of the minority spin.", "The remaining notes are on the crystal's structure and ground state.", "The crystal comes out as a metal with its U, which suits insulators: a U favours moments, and an order of charges or orbitals that would open a gap can be missed."]}, "run_times": {"this_property": ["r²SCAN+U single point with band energies, 3 runs (12 atoms, 768 k-points, spin-polarised): from 19 s (bands at 320 k-points) to 51 s (bands at 514 k-points) on 16 vCPUs, summing to 92 s.", "BoltzTraP2, band interpolation and Boltzmann transport, 2 runs (12 atoms, 8 bands): 5 s (186 irreducible k-points) and 5 s (514 irreducible k-points) on 4 vCPUs (AMD EPYC).", "Together these used 25 vCPU-minutes."]}}